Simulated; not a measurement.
{"formula": "YCu2In5", "space_group": "Immm", "property": "relaxed structure and formation energy", "method": {"name": "r²SCAN", "program": "dft", "known_error": "On alloys and other crystals with few anions or none in our tests, it missed measured formation enthalpies by 0.05 eV per atom and volumes by 1.5% on average. Its competing phases and elements may have used any of our builds. Put on one zero, their energies agreed within 0.13 meV per atom in nine of ten, but about one magnetic run in fifty ended in another state."}, "notes": ["A learned potential took the relaxation's first steps, and DFT finished it. No distortion of lower symmetry was looked for, except any that an order of spins or orbitals brings, so the crystal may be unstable against one.", "The hull is built from a list of measured and predicted phases of these elements, in the same method. Most of those were relaxed by a learned potential and then loosely by DFT, which in a few left the potential's cell as it was.", "In our tests the cohesive energies of 22 transition metals missed by 0.4 eV per atom on average, and a compound carries its elements' errors in proportion.", "The states at the Fermi level are averaged over about 0.1 eV.", "A label such as In1 counts that element's sites, in the structure's order.", "The formation energy is relative to hcp Y (ferromagnetic in r²SCAN, unlike the real metal; the moments lower that metal by about 40 meV per Y atom), fcc Cu and tetragonal In.", "Our list of phases has no other structure of this formula, so none was compared."], "structure": {"cell": {"a": 4.254, "b": 7.788, "c": 10.43}, "sites": [["Y", "2a", 0, 0, 0], ["Cu", "4j", 0.5, 0, 0.2429], ["In", "2d", 0.5, 0, 0.5], ["In", "8l", 0, 0.1964, 0.3493]], "relaxed_in": "r²SCAN", "before_relaxation": {"source": "a guess, made by putting other elements into a known structure and scaling its cell", "space_group": "Immm", "cell": {"a": 4.293, "b": 7.846, "c": 10.388}, "sites": [["Y", "2a", 0, 0, 0], ["Cu", "4j", 0.5, 0, 0.2467], ["In", "2d", 0.5, 0, 0.5], ["In", "8l", 0, 0.1884, 0.3489]]}}, "values": {"formation_energy_eV_per_atom": -0.163, "energy_above_hull_meV_per_atom": 132, "cohesive_energy_eV_per_atom": 3.15, "band_gap_eV": 0.0, "states_at_fermi_level_per_eV_per_atom": 0.3, "unenhanced_sommerfeld_coefficient_mJ_per_K2_per_mol_of_atoms": 0.7, "density_g_per_cm3": 7.59, "volume_Å3_per_atom": 21.6, "magnetic_order": "none", "dimensions_of_bonding": 3, "is_polar": false, "nearest_neighbours_Å": {"Cu–In": 2.55, "Y–Cu": 3.31}, "neighbours": {"Y": "4 Cu at 3.31 Å and 14 In (8 at 3.55, 2 at 3.89 and 4 at 3.95 Å)", "Cu": "7 In (2 at 2.55, 1 at 2.68 and 4 at 2.85 Å) and 2 Y at 3.31 Å", "In1": "2 Cu at 2.68 Å (180° apart), 8 In at 3.06 Å and 2 Y at 3.89 Å", "In2": "3 Cu (1 at 2.55 and 2 at 2.85 Å), 6 In (3 at 3.06, 2 at 3.08 and 1 at 3.14 Å) and 2 Y at 3.55 Å"}, "lowest_mixture_of_other_formulas": [{"formula": "YIn3", "space_group": "Pm-3m", "share_of_atoms": 0.389, "formation_energy_eV_per_atom": -0.528, "structure_is_from": "the Materials Project"}, {"formula": "YCu6In6", "space_group": "Immm", "share_of_atoms": 0.361, "formation_energy_eV_per_atom": -0.194, "structure_is_from": "the Materials Project"}, {"formula": "CuIn2", "space_group": "Fm-3m", "share_of_atoms": 0.25, "formation_energy_eV_per_atom": -0.078, "structure_is_by_analogy": true}], "energy_above_that_mixture_meV_per_atom": 132}, "notes_on_the_results": {"notes": ["No lower state came from starting with parallel or opposed spins.", "Its electrons could fill whole bands, but these overlap the next by at least 1.60 eV."]}, "run_times": {"relaxation_and_ground_state": ["The learned potential PET-MAD, first guess at the structure, which DFT may not use (8 atoms): 13 s on 4 vCPUs (AMD EPYC).", "r²SCAN single point, 7 runs (8 atoms): from 8 s (192 k-points, light settings) to 17 s (540 k-points) on 4 vCPUs, summing to 82 s.", "r²SCAN single point, 3 runs (16 atoms, spin-polarised, light settings): from 12 s (96 k-points) to 20 s (128 k-points) on 16 vCPUs (AMD EPYC), summing to 48 s.", "r²SCAN relaxation (8 atoms, 288 k-points, 6 steps): 11 s on 16 vCPUs (AMD EPYC).", "r²SCAN single point with band energies (8 atoms, 288 k-points, bands at 244 k-points): 14 s on 16 vCPUs (AMD EPYC).", "Together these used 26 vCPU-minutes."]}}